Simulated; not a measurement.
{"formula": "YPd2In3", "space_group": "Immm", "property": "orbital make-up of the electronic states", "method": {"name": "r²SCAN, with Löwdin's projections of the states", "program": "our DFT code", "known_error": "In our tests on 61 crystals, our DFT code and VASP agreed within 0.05 eV on a centre and 1 point on a share nine times in ten, but another choice of orbitals often changes a share by 10 to 60% of itself, and typically moves a centre by 0.1 eV, or by 0.3 for an early metal's d and 0.7 for a metal's p."}, "notes": ["Our DFT code projects the states on free atoms' orbitals, made orthogonal by Löwdin's method, and our own script averages over energy, so counts and shares are approximate.", "A shell's centre is the mean energy of the middle 80% of its filled states, over all its element's atoms, and its marks are the means around their 10% and 90% points. Its count includes its share of the bonds, so a formally empty shell has one too.", "Energies are from the Fermi level, and states are counted down to −12 eV, or −17 for Y 4d, In 5s and In 5p. A shell may have gaps between its marks, so its centre is a mean and needn't be a level. Weight in a distant band can pull a mark far out, and the centre too.", "Densities of states are of both spins, and are converged to about 5%, except beside narrow peaks and in dips. Those at the Fermi level are averaged over about 0.1 eV, so beside a steep edge they take in its tail.", "The rest of the states lies in shells that aren't named, such as most elements' outer s, or in no orbital, as between the atoms. Most metals' empty p shells aren't projected on, so their neighbours' counts and shares take in part of that weight.", "The d shell of Y is wide enough to take in part of the neighbours' states, so its weight in the filled states and at the Fermi level can be too high.", "These states are calculated without spin–orbit coupling, which would split In 5p."], "structure": {"cell": {"a": 4.044, "b": 9.001, "c": 14.186}, "sites": [["Y", "4i", 0, 0, 0.3735], ["Pd", "4g", 0, 0.3484, 0], ["Pd", "4j", 0.5, 0, 0.2064], ["In", "4h", 0, 0.3459, 0.5], ["In", "8l", 0, 0.2055, 0.1728]], "relaxed_in": "r²SCAN", "starting_structure": "a calculated one from the Alexandria database"}, "values": {"filled_shells": {"Y 4d": {"electrons_per_atom": 1.9, "centre_eV": -2.33, "lower_mark_eV": -5.5, "upper_mark_eV": -0.3}, "Pd 4d": {"electrons_per_atom": 9.3, "centre_eV": -3.21, "lower_mark_eV": -4.3, "upper_mark_eV": -2.0}, "In 5s": {"electrons_per_atom": 1.1, "centre_eV": -5.65, "lower_mark_eV": -8.3, "upper_mark_eV": -1.3}, "In 5p": {"electrons_per_atom": 2.0, "centre_eV": -3.03, "lower_mark_eV": -6.9, "upper_mark_eV": -0.4}}, "states_at_the_fermi_level_per_eV_per_atom": 0.49, "mean_states_per_eV_per_atom_in_ranges_from_the_fermi_level": {"−1.5 to 0 eV": 0.5, "−0.3 to 0 eV": 0.53, "0 to 0.3 eV": 0.39, "0 to 1.5 eV": 0.39}, "shares_at_the_fermi_level_percent": {"In 5p": 46, "Y 4d": 25, "Pd 4d": 13, "In 5s": 6, "the rest": 10}, "states_at_the_fermi_level_per_eV_per_atom_of_its_element": {"Y 4d": 0.74, "Pd 4d": 0.19, "In 5s": 0.064, "In 5p": 0.45}}, "ground_state": {"method": "r²SCAN", "program": "our DFT code", "energy_above_hull_meV_per_atom": 64, "magnetic_order": "none"}, "notes_on_the_results": {"notes": ["Within 1.5 eV of the Fermi level the density of states, per eV and atom and averaged over about 0.1 eV, is highest (0.69) at +1.30 eV. Within 1.5 eV of the Fermi level it is lowest (0.26) at +0.85 eV."]}, "run_times": {"this_property": ["Our DFT code, r²SCAN single point with density of states (12 atoms, 10×10×10 k-mesh, 18×18×18 k-mesh for the density of states): 90 s on 16 vCPUs (AMD EPYC)."]}}